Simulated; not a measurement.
{"formula": "CoAl3", "space_group": "P6_3/mmc", "property": "relaxed structure and formation energy", "method": {"name": "r²SCAN", "program": "dft", "known_error": "On alloys and other crystals with few anions or none in our tests, it missed measured formation enthalpies by 0.05 eV per atom and volumes by 1.5% on average. Its competing phases and elements may have used one too. Put on one zero, their energies agreed within 0.13 meV per atom in nine of ten, but about one magnetic run in fifty ended in another state."}, "notes": ["A learned potential took the relaxation's first steps, and DFT finished it. No distortion of lower symmetry was looked for, except any that an order of spins or orbitals brings, so the crystal may be unstable against one.", "The hull is built from a list of measured and predicted phases of these elements, in the same method. Most of those were relaxed by a learned potential and then loosely by DFT, which in a few left the potential's cell as it was.", "In our tests the cohesive energies of 22 transition metals missed by 0.4 eV per atom on average, and a compound carries its elements' errors in proportion.", "The states at the Fermi level are averaged over about 0.1 eV.", "A label such as Al1 counts that element's sites, in the structure's order.", "The formation energy is relative to ferromagnetic fcc Co (lower in r²SCAN than its usual form) and fcc Al.", "r²SCAN puts the magnetic metals Cr, Fe and Co too low in energy beside many of their compounds, so one that has been made can seem unstable, most of all where that element is among its competing phases. In our tests, the formation energies of CoSb, Co₂P, Zr₂Co, HfCo₂, FeGe, FeSi and Cr₃Si lay about 0.1 to 0.2 eV per atom above measured ones, but those of Pt's alloys with Cr or Fe (CrPt₃, FePt, FePt₃ and Fe₃Pt) lay about as far below."], "structure": {"cell": {"a": 4.116, "c": 7.499}, "sites": [["Co", "2c", "1/3", "2/3", 0.25], ["Al", "2b", 0, 0, 0.25], ["Al", "4f", "1/3", "2/3", 0.5772]], "relaxed_in": "r²SCAN", "before_relaxation": {"source": "a calculated one from the Alexandria database", "space_group": "P6_3/mmc", "cell": {"a": 4.152, "c": 7.553}, "sites": [["Co", "2c", "1/3", "2/3", 0.25], ["Al", "2b", 0, 0, 0.25], ["Al", "4f", "1/3", "2/3", 0.5769]]}}, "values": {"formation_energy_eV_per_atom": -0.366, "energy_above_hull_meV_per_atom": 0, "cohesive_energy_eV_per_atom": 4.24, "band_gap_eV": 0.0, "states_at_fermi_level_per_eV_per_atom": 0.17, "unenhanced_sommerfeld_coefficient_mJ_per_K2_per_mol_of_atoms": 0.4, "density_g_per_cm3": 4.22, "volume_Å3_per_atom": 13.75, "magnetic_order": "none", "dimensions_of_bonding": 3, "is_polar": false, "nearest_neighbours_Å": {"Co–Al": 2.38}, "neighbours": {"Co": "11 Al (3 at 2.38, 2 at 2.45 and 6 at 2.71 Å)", "Al1": "3 Co at 2.38 Å and 6 Al at 2.71 Å", "Al2": "4 Co (1 at 2.45 and 3 at 2.71 Å) and 7 Al (1 at 2.59, 3 at 2.64 and 3 at 2.71 Å)"}, "lowest_mixture_of_other_formulas": [{"formula": "Co2Al5", "space_group": "P6_3/mmc", "share_of_atoms": 0.656, "formation_energy_eV_per_atom": -0.408, "structure_is_from": "the Materials Project"}, {"formula": "Co2Al9", "space_group": "P2_1/c", "share_of_atoms": 0.344, "formation_energy_eV_per_atom": -0.283, "structure_is_from": "the Materials Project"}], "energy_above_that_mixture_meV_per_atom": -1}, "measured": ["Measured on CoAl3 (phase not stated): formation enthalpy -36.4 kcal/mol (298 K)."], "notes_on_the_results": {"notes": ["Another structure of this formula, one built by analogy with a form of NiAl₃, in space group Pnma, lies 16 meV per atom above the crystal.", "The relaxed crystal is itself among the listed phases, one built by analogy with a form of IrAl₃.", "No lower state came from starting with parallel spins.", "Its electrons could fill whole bands, but these overlap the next by at least 1.59 eV."]}, "run_times": {"relaxation_and_ground_state": ["The learned potential PET-OMat, first guess at the structure, which DFT may not use (8 atoms): 15 s on 4 vCPUs (Intel Xeon).", "r²SCAN single point, 5 runs (8 atoms): from 5 s (405 k-points, light settings) to 9 s (405 k-points, spin-polarised, light settings) on 4 vCPUs (AMD EPYC), summing to 37 s.", "r²SCAN relaxation (8 atoms, 405 k-points, 5 steps): 9 s on 4 vCPUs (AMD EPYC).", "r²SCAN single point with band energies (8 atoms, 600 k-points, bands at 168 k-points): 14 s on 4 vCPUs (AMD EPYC).", "Together these used 5.0 vCPU-minutes."]}}